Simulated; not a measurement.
{"formula": "Fr2OsF6", "space_group": "P-3m1", "property": "band gap", "method": {"name": "HSE06, without phonons or spin–orbit coupling", "program": "dft", "known_error": "In our one test on a magnet of a 4d or 5d metal HSE06's gap was about 2 eV wider than the measured one, and in 44 magnetic insulators of 3d metals it missed by 0.7 eV on average."}, "notes": ["Whether the gap is direct is judged in the zone of the magnetic cell, which is twice as large as the crystal's primitive cell and folds its bands.", "Spin–orbit coupling, which is left out, may change this gap.", "The remaining notes are on the crystal's structure and ground state.", "Nearly all the compounds of Fr from which the hull is built are copies of like elements' compounds, so a missing competing phase is likelier than usual.", "The magnetic orders were compared without spin–orbit coupling, which is strong on Os, and can change which is lowest.", "r²SCAN can choose the wrong magnetic order, or give one to a crystal that really has none."], "caution": "The crystal's structure or ground state is in some doubt; see the notes after the results.", "values": {"band_gap_eV": 2.33, "gap_type": "direct", "least_direct_gap_eV": 2.33, "band_gap_with_spin_orbit_eV": null}, "structure": {"cell": {"a": 6.391, "c": 5.079}, "sites": [["Fr", "2d", "1/3", "2/3", 0.2949], ["Os", "1a", 0, 0, 0], ["F", "6i", 0.1473, 0.8527, 0.7875]], "relaxed_in": "r²SCAN", "starting_structure": "a guess, made by putting other elements into another crystal's structure, with its cell estimated from like compounds, by learned potentials and a fit to DFT's volumes"}, "ground_state": {"method": "r²SCAN", "program": "dft", "energy_above_hull_meV_per_atom": 0, "band_gap_eV": 0.76, "band_gap_with_spin_orbit_eV": 0.77, "magnetic_order": "antiferromagnetic", "kind_of_order_is_decided_in_this_method": false}, "notes_on_the_results": {"notes": ["HSE06 with spin–orbit coupling isn't set up here for magnets. The change that the coupling makes in r²SCAN would leave a gap of 2.34 eV, but what it does to this partly filled shell there needn't hold in HSE06.", "The remaining notes are on the crystal's structure and ground state.", "The magnetic order is undecided, since the lowest states are too close to rank with confidence.", "In its magnetic order, a distortion strains the crystal by up to 1.6% and shifts atoms by up to 0.10 Å, which is averaged out in the structure that is given.", "By the formula's charges, its Os has four 5d electrons, and in an octahedron spin–orbit coupling usually leaves such an ion with no moment (J = 0). So the real crystal may well have no moments on Os, and no order of them. In our tests K₂OsBr₆ and Ba₂YIrO₆ kept their moments even with the coupling, though both are really non-magnetic (Warzanowski et al., doi:10.1103/PhysRevB.108.125120, 2023; and Hammerath et al., arXiv:1707.06027, 2017)."]}, "run_times": {"this_property": ["HSE06 single point with band energies (18 atoms, 18 k-points, bands at 5 k-points, spin-polarised): 56 s on 32 vCPUs (Intel Xeon)."]}}